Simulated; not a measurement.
{"fragment": "SiH3N(CH3)2", "formula": "SiC2H9N", "covered_by": "Br*, 10 in the cell, or 6.5 a nm²", "face": "NbSi₂(10-12)", "about": "Part of a network of reactions for the thermal atomic layer deposition of NbSi2 on itself. The slab was cut from the crystal at rev-vdW-DF2's lattice (a = 4.810, c = 6.607 Å), and is 7.6 Å thick, with its lowest 52% of atoms held and Si outermost. In rev-vdW-DF2 it had the lowest surface energy, by only 1 to 3%, of 24 endings of 6 low-index faces that aren't polar, each in its smallest cell, at chemical potentials midway between those of the film's equilibria with its two neighbouring solids. In rev-vdW-DF2's tests of this slab with Cl, CO and an adatom, a finer k-mesh than the energies' moved an energy of adsorption by up to 0.006 eV (0.5%), a wider cell (where the site was the same) by 0.01 eV (1.0%), and more held layers by 0.03 eV (2.5%), where the percentages are of those energies' mean size.", "method": "Plane-wave PAW DFT in our DFT code. rev-vdW-DF2 made the structures and vibrations, from starts that learned potentials proposed, and r²SCAN+rVV10, optB88-vdW and RPBE are single points on those structures. optB88-vdW is close kin to rev-vdW-DF2, so their agreement shows little. RPBE has no dispersion, so it binds large fragments too weakly, to the slab and to each other. A star marks what is adsorbed. Energies are electronic, with no zero-point energy unless they say so. PET-MAD ran with D3 dispersion. The slab is Nb27Si60, with its lowest 45 atoms held, in a cell of 1.53 nm² by 27.5 Å, with a dipole correction. Its k-mesh is 2×2 shifted for structures and 3×3 shifted for energies, which are extrapolated from a Gaussian smearing of 0.2 eV. Each energy had a search for lower electronic states. rev-vdW-DF2's also tested for a magnet, and the other methods have spin only where it found one. In a bond or a structure the slab's atoms are marked (s) and the layer's (l), and z is from the slab's highest atom under the layer alone. Atoms count as bonded within 1.22 times the sum of their covalent radii plus 0.1 Å, and hollows of different stacking aren't told apart. Wavenumbers are with the slab held still, so by the reduced mass the stretch of a bond to one of its atoms is too low, by up to about half where that atom is much the lighter. The layer is held still too, so the stretch of a heavy atom's bond to one of its light atoms can be several times too low. The layer's copies are spectators, and whatever the equation names is added to them. Every structure has that same count, which stay whole on the slab but are arranged anew, and its energy is taken against the layer alone, as its own search arranged it, which needn't be the lowest way. What is added can squeeze the spectators into the rest of a small cell, which can cost more than on a wide face at this coverage. Only a metal atom that is added, bare or in a complex, may bond to spectators, and not if one of its ligands is their like. Any other bond to one counts as another species, and so as another step. Whether such a layer would form, or last at a process's temperature, isn't tested here.", "the_layer_alone_in_rev-vdW-DF2": {"copies_by_their_bonds": {"Br to 1 Nb and 1 Si": 6, "Br to 1 Si": 3, "Br to 1 Nb and 2 Si": 1}, "it_rebuilds_the_face": "It moves atoms of the slab by up to about 1.2 Å."}, "known_errors": ["Against 9 binding energies of H, O and small molecules on Ru, Rh and Ir, derived from measurements, the mean absolute error was 0.33 eV (29% of the mean size) in rev-vdW-DF2, 0.49 (43%) in r²SCAN+rVV10, 0.33 (29%) in optB88-vdW and 0.29 (25%) in RPBE. In rev-vdW-DF2, all of them were too strong. RPBE's error is mostly that of NH₃ and two alkanes, which it binds too weakly or not at all. In rev-vdW-DF2, 7 differences between them of over 0.2 eV (0.61 on average) were 25% off, and 100% had the right sign. So rev-vdW-DF2 missed our pass mark (0.2 eV and 25%, with differences under 50% off and 85% right in sign). Trends between faces are barely tested. No measured case had a halogen, a precursor or a large ligand, or was on Mo or a compound.", "That check is of clean faces. Among spectators only two values were checked, water's binding among O on Ru and CO's barrier to burning among O on Rh (with 0.44 of a layer, against the measured 0.5), and the mean absolute error was 0.18 eV (20% of the mean size) in rev-vdW-DF2, 0.33 (37%) in r²SCAN+rVV10, 0.18 (21%) in optB88-vdW and 0.27 (30%) in RPBE. These are too few for a pass.", "A lower arrangement may exist. A fragment that is no step's reactant has seldom had such a start.", "Of 161 random states and tops on covered faces, a search twice as long from another seed found one lower by over 0.1 eV for 29 (18%), by 1.12 eV at most, and only a higher one for 25. It found one for 1 of the 2 that had none.", "In 14 random cases with no spin in the narrower cells, VASP's r²SCAN+rVV10 gave the saddles' heights over their two ends within 0.008 eV of this program's on average (1.0% of their mean size), and 0.04 eV at worst."], "search": "The learned potential PET-MAD relaxed 112 starts, and then 64 changes to the lowest. The starts brought the free molecule down onto the layer or into a hole in it, or took its poses from the clean face, so a lower form may lie behind a barrier. Some were set aside, as it broke up (5 starts); it bonded to a spectator (3 starts); a spectator rose out of contact with the slab (1 start); one of the slab's atoms left its site (1 start). Another learned potential relaxed the lowest again. DFT relaxed 5 of the proposed structures.", "reaction": "SiH3N(CH3)2(g) → SiH3N(CH3)2*", "its_energy_eV": {"covered": {"rev-vdW-DF2": -0.41, "r²SCAN+rVV10": -0.41, "optB88-vdW": -0.55, "RPBE": 0.16, "range": "0.71 eV, 186% of their mean size (0.14 eV without RPBE)", "signs": "differ, but only by RPBE's"}, "clean": {"rev-vdW-DF2": -1.71, "r²SCAN+rVV10": -1.84, "optB88-vdW": -1.52, "RPBE": -0.55}}, "rise_from_the_clean_face_eV": {"rev-vdW-DF2": 1.29, "r²SCAN+rVV10": 1.43, "optB88-vdW": 0.98, "RPBE": 0.72, "range": "0.71 eV, 64% of their mean size (0.45 eV without RPBE)", "signs": "agree"}, "entrance": {"about": "A rough estimate of what it costs to get through the layer. PET-MAD pressed the molecule through the layer onto the slab and lifted it off in several ways, and DFT relaxed only the highest point of the lowest one or two, with the height of its centre held and springs that keep its bonds from stretching far, which can raise it. A point whose layer then moved by over 0.8 Å is passed over, so the easiest way in may be lower. It lay 2.4 Å from the slab. That is no saddle, it includes any rearranging of the layer, and the factor has no entropy. In rev-vdW-DF2 it takes 1.2 eV/Å to hold it there, so it's on a steep slope, and the top lies elsewhere.", "above_the_free_molecule_eV": {"r²SCAN+rVV10": 0.55, "optB88-vdW": 0.55, "RPBE": 1.74, "signs": "agree"}, "°C": [200, 300, 400], "log10_Boltzmann_factor": {"rev-vdW-DF2": [-6.3, -5.2, -4.5], "r²SCAN+rVV10": [-5.9, -4.9, -4.1], "optB88-vdW": [-5.9, -4.8, -4.1], "RPBE": [-18.5, -15.3, -13.0], "range": [12.6, 10.5, 8.9], "range_without_RPBE": [0.4, 0.4, 0.4]}}, "in_rev-vdW-DF2": {"bonded": "it lies clear of the slab", "bonded_on_the_clean_face": "N to 1 Si; Si to 2 Nb and 1 Si; H to 1 Nb (×2)", "bonds_to_the_slab_Å": "none, and the nearest contact is 4.02 Å", "own_bonds_Å": {"C1–N5": 1.46, "N5–C6": 1.46, "N5–Si10": 1.73, "Si10–H11": 1.5, "Si10–H12": 1.49, "Si10–H13": 1.49}, "bader_charge_e": 0.03, "bader_charges_e": {"C1": 0.35, "N5": -1.43, "C6": 0.34, "Si10": 2.76}, "work_function_eV": {"the_layer_alone": 4.99, "with_it": 4.86}, "wavenumbers_cm-1": "20 31 34 56 61 67 149 156 227 256 271 358 648 668 697 890 937 943 985 1055 1084 1129 1170 1263 1397 1421 1424 1434 1450 1470 2099 2151 2167 2861 2866 2911 2920 2997 2998", "to_the_nearest_spectators_Å": ["H7–Br(l) 3.08", "N5–Br(l) 3.14", "H9–Br(l) 3.32"], "structure_Å": "C1 0.00 0.00 4.39; H2 0.87 0.68 4.43; H3 -0.10 -0.49 5.37; H4 0.22 -0.79 3.64; N5 -1.20 0.73 4.01; C6 -2.37 -0.12 3.85; H7 -2.15 -0.92 3.12; H8 -2.67 -0.61 4.80; H9 -3.22 0.46 3.47; Si10 -1.38 2.40 4.44; H11 -1.66 2.64 5.90; H12 -0.10 3.09 4.10; H13 -2.52 2.94 3.65; Br(l) -4.00 -2.17 0.98; Br(l) -0.49 1.34 1.01; Br(l) -6.05 1.50 2.08"}, "notes": ["SiH3N(CH3)2* is bound differently on the clean face (N to 1 Si; Si to 2 Nb and 1 Si; H to 1 Nb (×2)), so the two faces' values are of unlike states."], "doubts": ["Some of these results are doubtful; see the notes after them."], "notes_on_the_results": {"doubts": ["SiH3N(CH3)2*, with the layer, moves an atom of the slab by about 1.2 Å, so it doesn't simply lie on the face as that was cut.", "In rev-vdW-DF2 2 of 3 starts of SiH3N(CH3)2* on the clean face didn't stay as they were. The lowest of those became SiH2N(CH3)2* + H*, 0.33 eV below the given state, which may be short-lived.", "On PET-MAD 14 of 112 starts of SiH3N(CH3)2* on the clean face broke up, so it may split as it lands. Its state is only the lowest that stayed whole."]}, "run_times": ["a search for a fragment's layers with the learned potential PET-MAD (109 atoms): 3,248 s on 16 vCPUs (AMD EPYC).", "anneals by molecular dynamics, and relaxations with a learned potential, and not DFT (97 atoms): 101 s on one shared H100.", "relaxations with a learned potential, and not DFT, 2 runs (97 to 110 atoms): 2 s each on one shared H100.", "rev-vdW-DF2 relaxation of a slab in our DFT code, 9 runs (97 to 110 atoms): 84 to 941 s each on 16 vCPUs (AMD EPYC, Intel Xeon).", "rev-vdW-DF2 single point on a slab in our DFT code, with a search for lower electronic states, 5 runs (97 to 110 atoms): 22 to 611 s each on 16 vCPUs (AMD EPYC, Intel Xeon).", "a search for a fragment's poses with the learned potential PET-MAD (100 atoms): 944 s on 16 vCPUs (AMD EPYC).", "a search for a fragment's poses among spectators with the learned potential PET-MAD (110 atoms): 1,989 s on 16 vCPUs (AMD EPYC).", "r²SCAN+rVV10 single point on a slab in our DFT code, with a search for lower electronic states, 3 runs (97 to 110 atoms): 157 to 412 s each on 16 vCPUs (AMD EPYC, Intel Xeon).", "optB88-vdW single point on a slab in our DFT code, with a search for lower electronic states, 3 runs (97 to 110 atoms): 45 to 115 s each on 16 vCPUs (AMD EPYC, Intel Xeon).", "RPBE single point on a slab in our DFT code, with a search for lower electronic states, 3 runs (97 to 110 atoms): 41 to 68 s each on 16 vCPUs (AMD EPYC, Intel Xeon).", "rev-vdW-DF2 force constants of an adsorbate by finite differences in our DFT code, 3 runs (110 atoms): 484 to 981 s each on 16 vCPUs (AMD EPYC, Intel Xeon).", "rev-vdW-DF2 relaxation with a molecule's height held in our DFT code, with the learned potential PET-MAD choosing the steps, 2 runs (110 atoms): 75 to 171 s each on 16 vCPUs (AMD EPYC)."]}